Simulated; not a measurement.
{"formula": "SrZnNpO5", "space_group": "C2/c", "property": "orbital make-up of the electronic states", "method": {"name": "r²SCAN+U (U = 1 eV on Np), with Löwdin's projections of the states", "program": "dft", "known_error": "We haven't tested it with a U on an f shell, and without a U another choice of orbitals often changes a share by 10 to 60% of itself, and typically moves a centre by 0.1 eV, or by 0.3 for an early metal's d and 0.7 for a metal's p."}, "notes": ["The DFT code projects the states on free atoms' orbitals, made orthogonal by Löwdin's method, and our own script averages over energy, so counts and shares are approximate.", "A shell's centre is the mean energy of the middle 80% of its filled states, over all its element's atoms, and its marks are the means around their 10% and 90% points. Its count includes its share of the bonds, so a formally empty shell has one too.", "What a shell has below the lowest energy that is counted, as in the 2s bands of N, O and F, is left out, so its count can be short.", "In our tests against measurement (in arXiv:1505.05245 and arXiv:2007.11150), r²SCAN put the d states of Zn and Cd 1.6 to 3.2 eV too high.", "Energies are from the valence-band top, and states are counted down to −12 eV, or −17 for Zn 3d. A shell may have gaps between its marks, so its centre is a mean and needn't be a level. Weight in a distant band can pull a mark far out, and the centre too.", "The U lowers the filled states of the shell that it acts on and raises the empty ones, so these figures depend on its size.", "In reality the 5f states of Np are much changed by spin–orbit coupling and by correlation, which are left out, so their figures are only a rough guide.", "The shares of the highest filled and the lowest empty state are means over any states that are degenerate with them. Those within 0.3 eV can differ, since a flatter band nearby can outweigh that state.", "The rest of the states lies in shells that aren't named, such as most elements' outer s, or in no orbital, as between the atoms. Most metals' empty p shells aren't projected on, so their neighbours' counts and shares take in part of that weight.", "The empty d shell of Sr is projected on for the shares, and not for the counts.", "The d shells of Sr and Np are wide enough to take in part of the neighbours' states, so their weight in the filled states can be too high.", "The remaining notes are on the crystal's structure and ground state.", "The ground state's moments on neptunium are the spins alone, without the orbital moments that spin–orbit coupling brings. The real moments on neptunium, and their order, may be quite different, or they may vanish.", "With spin–orbit coupling a gap in r²SCAN+U is usually too narrow, so it needn't be nearer the real one than the gap without.", "r²SCAN+U can choose the wrong magnetic order, or give one to a crystal that really has none."], "caution": "The crystal's structure or ground state is in some doubt; see the notes after the results.", "values": {"filled_shells": {"Zn 3d": {"electrons_per_atom": 9.9, "centre_eV": -4.55, "lower_mark_eV": -5.2, "upper_mark_eV": -2.0}, "Np 6d": {"electrons_per_atom": 1.7, "centre_eV": -3.32, "lower_mark_eV": -4.9, "upper_mark_eV": -1.9}, "Np 5f": {"electrons_per_atom": 3.5, "centre_eV": -1.43, "lower_mark_eV": -3.1, "upper_mark_eV": -0.3}, "O 2p": {"electrons_per_atom": 4.8, "centre_eV": -2.18, "lower_mark_eV": -4.4, "upper_mark_eV": -0.6}}, "shares_within_0.3_eV_of_the_valence_band_top_percent": {"O 2p": 62, "Np 5f": 25, "Zn 3d": 6, "Sr 4d": 1, "the rest": 6}, "shares_within_0.3_eV_of_the_conduction_band_bottom_percent": {"Np 5f": 87, "O 2p": 9, "Sr 4d": 1, "the rest": 2}, "shares_of_the_highest_filled_state_percent": {"O 2p": 70, "Np 5f": 15, "Zn 3d": 7, "the rest": 8}, "shares_of_the_lowest_empty_state_percent": {"Np 5f": 90, "O 2p": 5, "the rest": 5}}, "structure": {"cell": {"a": 7.095, "b": 9.568, "c": 7.953, "beta": 115.22}, "sites": [["Sr", "4e", 0, 0.3298, 0.25], ["Zn", "4e", 0, 0.6912, 0.25], ["Np", "4a", 0, 0, 0], ["O", "4e", 0, 0.0728, 0.25], ["O", "8f", 0.0982, 0.2014, 0.5969], ["O", "8f", 0.1998, 0.4486, 0.9094]], "relaxed_in": "r²SCAN+U (U = 1 eV on Np)", "starting_structure": "a calculated one from the Alexandria database"}, "ground_state": {"method": "r²SCAN+U", "program": "dft", "energy_above_hull_meV_per_atom": 56, "magnetic_order": "antiferromagnetic"}, "notes_on_the_results": {"notes": ["The remaining notes are on the crystal's structure and ground state.", "The electrons with a U may settle in several states, and this is the lowest that a search found in this cell.", "The ground state's band edges weren't searched for again with spin–orbit coupling, so its gap with that may be too wide."]}, "run_times": {"this_property": ["r²SCAN+U single point with density of states, 2 runs (32 atoms, 48 k-points, 432-point k-mesh for the density of states, spin-polarised): 70 s to 3.0 min each on 16 vCPUs.", "Of these, the runs added for the analysis of the shells (methods run: r²SCAN+U) used 19 vCPU-minutes.", "Of these, the runs added for the analysis of the band edges (methods run: r²SCAN+U) used 48 vCPU-minutes.", "A calculation may also rest on runs that weren't added for it."]}}